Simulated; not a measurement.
{"formula": "C9H20LiN3O2S", "space_group": "P-1", "property": "refractive index and optical absorption", "method": {"name": "r²SCAN+rVV10 by independent particles, moved to HSE06's gap, without excitons, local fields, phonons or spin–orbit coupling", "program": "dft", "known_error": "In our tests on three crystals of molecules or rare-gas atoms the refractive index was 6 to 9% too high, partly because their relaxed cells are denser than the measured ones."}, "notes": ["Local fields, which are strong in a molecule or a molecular ion, would lower the index most along its bonds, and can halve the birefringence, though they hardly changed a carbonate's.", "The onsets rest on HSE06's gap, which is too narrow in such crystals, and leave out excitons, which lower a real edge and so take back much of that error, or reverse it. In our two tests, that gap lay 0.3 and 0.4 eV above the measured edge of absorption.", "Coordinates of k are in the reciprocal axes of the conventional cell.", "The remaining notes are on the crystal's structure and ground state.", "In a crystal of molecules, the gap in r²SCAN+rVV10 was typically 35 to 45% narrower than by G₀W₀ in our tests."], "caution": "Some of these results are doubtful; see the notes after them.", "structure": {"cell": {"a": 8.517, "b": 8.586, "c": 10.638, "alpha": 84.73, "beta": 70.01, "gamma": 61.88}, "sites": [["Li", "2i", 0.0206, 0.3205, 0.3358], ["C", "2i", 0.1151, 0.8104, 0.8326], ["C", "2i", 0.1522, 0.9591, 0.2149], ["C", "2i", 0.1774, 0.5237, 0.1345], ["C", "2i", 0.1871, 0.1958, 0.563], ["C", "2i", 0.1893, 0.1796, 0.068], ["C", "2i", 0.2853, 0.1684, 0.6483], ["C", "2i", 0.3357, 0.2036, 0.1028], ["C", "2i", 0.3758, 0.354, 0.2605], ["C", "2i", 0.4205, 0.7364, 0.4501], ["O", "2i", 0.2271, 0.4898, 0.631], ["O", "2i", 0.3691, 0.3123, 0.7993], ["N", "2i", 0.0622, 0.1451, 0.1871], ["N", "2i", 0.0993, 0.2226, 0.492], ["N", "2i", 0.2443, 0.3587, 0.1995], ["H", "2i", 0.0629, 0.9374, 0.3088], ["H", "2i", 0.0715, 0.5356, 0.0936], ["H", "2i", 0.0924, 0.8881, 0.9199], ["H", "2i", 0.1109, 0.6352, 0.2089], ["H", "2i", 0.1045, 0.2997, 0.0284], ["H", "2i", 0.1876, 0.6697, 0.8463], ["H", "2i", 0.1758, 0.8714, 0.1336], ["H", "2i", 0.2061, 0.8392, 0.7438], ["H", "2i", 0.2891, 0.9212, 0.2238], ["H", "2i", 0.2596, 0.0729, -0.0127], ["H", "2i", 0.2949, 0.5305, 0.0524], ["H", "2i", 0.3016, 0.4643, 0.3376], ["H", "2i", 0.3341, 0.0481, 0.6982], ["H", "2i", 0.3217, 0.871, 0.4386], ["H", "2i", 0.3774, 0.6421, 0.4317], ["H", "2i", 0.4142, 0.0871, 0.1494], ["H", "2i", 0.4273, 0.2308, 0.3087], ["H", "2i", 0.4375, 0.2156, 0.0105], ["H", "2i", 0.4304, 0.7262, 0.5502], ["H", "2i", 0.4971, 0.364, 0.1859], ["S", "2i", 0.3511, 0.3185, 0.6678]], "relaxed_in": "r²SCAN+rVV10", "starting_structure": "a measured one from the Crystallography Open Database"}, "values": {"refractive_index_at_long_wavelengths": 1.59, "electronic_permittivity": 2.54, "refractive_index_at_589_nm": 1.61, "refractive_index_at_589_nm_by_polarisation": {"at 61° from c": 1.55, "at 22° from b": 1.57, "at 34° from c": 1.7}, "birefringence_at_long_wavelengths": 0.14, "birefringence_at_589_nm": 0.153, "abbe_number": 48, "onset_of_direct_absorption_at_1_per_μm_eV": 5.25, "onset_above_band_gap_eV": 0.04, "onset_of_direct_absorption_at_10_per_μm_eV": 6.08, "direct_absorption_at_589_nm_per_μm": 0, "efficiency_of_an_ideal_solar_cell_0.5_μm_thick_by_direct_absorption_percent": 0.0}, "ground_state": {"method": "r²SCAN+rVV10", "program": "dft", "energy_above_hull_meV_per_atom": 196, "magnetic_order": "none"}, "notes_on_the_results": {"notes": ["Every transition is moved up by 0.97 eV, which makes the least direct gap 5.23 eV, as in HSE06. The band gap in HSE06 is 5.20 eV, and without phonons nothing is absorbed between the two.", "The transition across r²SCAN+rVV10's least direct gap, at a point near k = (0.4, 0.53, 0.08), is weak: its Kane energy 2|p|²/m is 0.04 eV, as a mean over polarisations. The first transition at that point whose mean Kane energy is 1 eV or more lies 0.96 eV higher.", "Some polarisation reaches 1 per μm at 5.23 eV, but from 5.50 to 5.79 eV none does, and only at 6.12 eV do they all. The first polarisation lies at 19° from a and the last at 44° from b, 87° apart. In between, the strongest absorption falls back to 0.01 per μm, at 5.69 eV.", "Up to 12 eV, the mean ε₂, smoothed by 0.1 eV, has peaks of 1.9 at 6.7 eV, 1.5 at 7.4 eV and 1.9 at 8.5 eV.", "A weaker band lies below the main absorption, and the onset at 1 per μm may be either's.", "The remaining notes are on the crystal's structure and ground state.", "Its volume ends 5% smaller than in the measured structure from which it began. The calculation leaves out thermal and zero-point expansion."]}, "run_times": {"this_property": ["HSE06 single point with band energies (72 atoms, 12 k-points, bands at 8 k-points): 34 s on 32 vCPUs (Intel Xeon).", "r²SCAN+rVV10 single point with independent-particle optics (72 atoms, 32 k-points, 16-point k-mesh for the optics, 255 bands, k·p interpolation between the k-points): 85 s on 16 vCPUs (Intel Xeon).", "r²SCAN+rVV10 single point with independent-particle optics (72 atoms, 32 k-points, 1 k-point for the optics, 105 empty bands): 47 s on 16 vCPUs (AMD EPYC).", "Together these used 53 vCPU-minutes."]}}